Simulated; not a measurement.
{"material": "amorphous SiO₂/largely crystalline HfO₂ with an oxide layer of 50% Ce and 50% Te", "family": "dipole layers between amorphous silica and largely crystalline hafnia", "design": {"dopant": "Ce", "codopant": "Te", "share": 50}, "added_cations_1e14_per_cm2": {"Ce": 3.63, "Te": 3.63}, "method": "Learned potentials made this structure. NEP89 quenched the two films, and PET-MAD relaxed them, and then, with every mass set to 25 u, melted the middle of the stack at 5000 K, held it at 3200 K for 4.5 ps, cooled it to 1400 K in 9 ps and then to 100 K, and relaxed it. r²SCAN at 500 eV (PAW, Γ point, dipole correction) then relaxed it for up to 12 steps, towards 0.12 eV/Å. Atoms tagged 0 stayed where the potentials put them, and those tagged 2 moved as one body. The undoped stacks' and crystalline oxides' values were calculated beforehand in the DFT code, with the same PAW files. A threshold shift is the vacuum step of a blank, which is the same stack with a layer of HfO₂, less this stack's.", "check_against_measurements": "This method missed its check: for six elements, differences between mean shifts were 0.32 V off, where 0.25 was allowed and predicting no change gives 0.44. That supports a large change's direction, and not its size. The other quantities are unchecked. No measured shift was compared for Ce. No measured shift was compared for Te.", "limits": "There is no silicon channel, gate metal or fixed charge, and the layer was put at the interface by hand. The potentials have no explicit long-range electrostatics. PET-MAD's energies favour large dipoles more than r²SCAN's do, so it probably exaggerates differences between layers. The slab's free faces can set its gap. The melt's height is fixed by an assumed volume for each oxide, which the added thickness mostly repeats.", "note": "This is one small glass. Its step scatters from glass to glass by 0.6 to 1.2 V, depending on the layer, so only the mean of many is a prediction. A state's shares are as the DFT code divides it among the atoms, and another division would give other shares.", "zero_of_the_shifts": "The blank only adds HfO₂ to HfO₂, which should shift nothing, yet its vacuum step lies 0.26 ± 0.05 V from that of the stack with no layer, for an unknown cause. So the zero of these shifts is unsure by about that much, and those from the blank were mostly more negative than the measured ones.", "threshold_shift_of_all_cells_V": {"mean": -0.607, "standard_error": 0.07, "cells": 121, "mean_from_the_stack_with_no_layer": -0.352}, "r2SCAN": {"vacuum_step_hafnia_less_silica_eV": -1.836, "slab_gap_eV": 1.41, "highest_filled_state_shares": {"O": 0.84, "Si": 0.03, "Hf": 0.0, "Te": 0.12, "Ce": 0.02}, "lowest_empty_state_shares": {"O": 0.05, "Si": 0.0, "Hf": 0.0, "Te": 0.0, "Ce": 0.94}, "threshold_shift_V": 0.541, "largest_force_left_eV_per_angstrom": 0.115, "dopants": {"Ce": {"effective_coordination_number": 4.34, "oxygen_bond_angstrom": 2.177, "share_of_its_oxygens_on_Si": 0.42, "share_of_its_oxygens_on_Hf": 0.58}, "Te": {"effective_coordination_number": 3.25, "oxygen_bond_angstrom": 1.932, "share_of_its_oxygens_on_Si": 0.36, "share_of_its_oxygens_on_Hf": 0.5}}, "Si_O_Si_bridges": 36, "oxygens_on_one_Si": 24, "O_O_bonds": 0}, "structure_from_the_learned_potentials": {"cell_angstrom": [10.5, 10.5, 30.0], "elements": "O O Si O O O O Si O O O Si O O O Si O Si Si O O O O O O O Si O Si Si O O O Si O O Si O Si O Si O O O O Si O O Si O Si O O O O Si O O Si O O Si Si O O Si Si O Si Si O O O O Hf O O O O O O O O O Hf Hf O Hf Hf O O Hf O Hf O O O Hf O Hf Hf O O O O O O Hf Hf O O O Hf Hf O O Hf O Hf O O Hf O O O Hf O O O O Hf Hf O Hf O O O Hf O O O O Hf Hf O O Te O Ce O O Te O Ce Ce O O O O O Te Te Ce O O O O O", "tags": "100010011000011001001011001001101010111110011001111100111000010011110011221211122212221211122112112121212221221112121211222212211112221121112121111111111111111111111111", "positions_angstrom": [[6.423, 9.172, 9.954], [10.329, 9.98, 5.532], [3.38, 1.358, 6.236], [6.757, 5.049, 8.429], [0.916, 9.642, 9.941], [6.169, 8.656, 5.732], [4.841, 9.188, 7.915], [3.732, 8.39, 11.961], [5.52, 5.731, 10.644], [3.032, 5.545, 5.307], [8.821, 7.913, 5.608], [7.364, 7.682, 6.276], [7.902, 3.769, 6.46], [8.567, 7.571, 10.24], [4.617, 0.665, 9.865], [0.332, 0.782, 6.351], [10.494, 8.426, 7.641], [4.86, 1.942, 8.805], [10.331, 9.633, 8.73], [9.469, 2.91, 8.457], [6.27, 7.448, 17.642], [4.723, 3.605, 9.057], [4.961, 7.451, 12.466], [6.448, 1.75, 8.511], [10.488, 4.592, 6.752], [1.016, 7.548, 5.342], [0.972, 3.494, 10.47], [3.54, 8.05, 5.97], [9.413, 3.357, 6.896], [5.945, 6.198, 12.139], [9.356, 5.493, 18.847], [0.295, 0.471, 7.954], [9.467, 5.89, 14.646], [10.304, 8.426, 6.01], [3.808, 9.793, 12.786], [1.853, 0.997, 5.915], [2.837, 0.534, 13.146], [7.568, 6.581, 12.365], [5.731, 4.677, 17.48], [4.448, 0.77, 16.566], [0.894, 0.586, 10.723], [9.912, 2.078, 6.028], [6.963, 6.157, 5.972], [6.953, 3.594, 10.6], [0.972, 4.569, 9.256], [3.625, 4.202, 6.074], [1.872, 6.428, 7.473], [3.501, 1.982, 12.806], [7.741, 8.561, 9.271], [3.899, 8.707, 10.38], [5.955, 4.473, 9.701], [2.193, 4.126, 11.429], [3.558, 1.579, 7.842], [3.666, 2.724, 5.384], [2.472, 7.124, 19.169], [4.91, 9.605, 9.492], [9.817, 0.773, 11.007], [4.324, 0.111, 5.768], [2.386, 6.914, 5.989], [5.187, 4.408, 6.441], [7.48, 7.823, 7.875], [8.925, 7.342, 11.803], [4.714, 9.126, 6.313], [2.556, 3.998, 7.297], [7.409, 1.861, 16.736], [8.795, 2.362, 16.101], [6.132, 8.032, 16.046], [9.635, 3.211, 17.232], [6.7, 4.818, 6.818], [1.29, 4.928, 7.709], [9.675, 1.172, 15.451], [8.748, 9.835, 9.05], [6.352, 5.793, 24.628], [1.102, 8.547, 22.868], [7.466, 5.295, 14.509], [1.094, 5.819, 22.676], [1.195, 4.562, 18.69], [10.283, 6.364, 11.962], [1.157, 3.091, 13.922], [4.606, 8.549, 22.856], [4.604, 0.574, 22.671], [6.352, 0.543, 24.624], [4.966, 7.004, 19.952], [2.849, 5.794, 24.622], [9.854, 9.667, 23.165], [8.1, 1.83, 24.261], [10.29, 8.381, 18.727], [8.101, 7.078, 24.258], [1.123, 0.462, 20.416], [3.104, 4.856, 20.805], [6.814, 4.814, 18.724], [4.602, 1.831, 24.255], [4.6, 3.297, 22.866], [4.429, 0.35, 20.291], [6.373, 9.8, 20.995], [9.852, 8.231, 24.693], [8.68, 3.449, 14.848], [8.176, 0.434, 20.36], [6.35, 8.234, 24.68], [4.108, 7.496, 17.898], [4.602, 7.084, 24.25], [2.279, 7.679, 12.162], [6.35, 2.984, 24.689], [4.801, 9.387, 18.736], [1.098, 3.294, 22.865], [9.849, 5.79, 24.628], [8.108, 8.544, 22.868], [10.032, 3.481, 19.253], [9.847, 4.413, 23.158], [9.848, 2.982, 24.686], [9.682, 4.448, 21.041], [4.415, 2.373, 20.416], [8.059, 5.522, 20.49], [2.848, 4.415, 23.158], [1.33, 9.797, 17.087], [2.855, 8.233, 24.679], [6.221, 3.042, 19.692], [9.855, 0.541, 24.637], [2.528, 0.836, 16.569], [2.786, 9.875, 21.031], [2.849, 2.983, 24.685], [2.855, 9.666, 23.154], [8.107, 0.568, 22.68], [4.603, 5.818, 22.673], [9.867, 10.082, 21.043], [1.1, 1.83, 24.257], [2.856, 0.542, 24.622], [5.121, 3.21, 17.966], [6.442, 4.426, 21.118], [4.348, 5.537, 17.614], [6.187, 0.447, 17.282], [6.352, 4.415, 23.16], [8.098, 3.29, 22.865], [1.099, 7.08, 24.257], [10.133, 0.653, 18.786], [0.993, 2.41, 20.209], [8.099, 5.818, 22.676], [0.553, 6.544, 18.517], [6.47, 4.658, 16.087], [1.638, 5.654, 13.942], [1.097, 0.572, 22.676], [7.967, 7.426, 20.403], [6.358, 9.666, 23.154], [6.587, 8.363, 19.47], [1.507, 1.959, 10.092], [9.476, 8.571, 12.674], [0.75, 7.32, 13.337], [5.905, 5.034, 13.25], [9.676, 1.768, 13.124], [6.918, 7.111, 15.041], [10.104, 3.321, 11.308], [9.973, 9.755, 17.466], [7.94, 1.807, 12.352], [0.351, 4.668, 15.559], [8.198, 2.046, 9.957], [2.777, 0.894, 18.983], [6.201, 1.056, 19.284], [7.813, 9.775, 18.69], [6.742, 9.51, 16.074], [2.32, 0.48, 14.654], [3.384, 6.697, 20.986], [2.776, 3.779, 13.178], [2.895, 3.255, 18.903], [8.251, 2.408, 19.926], [4.482, 8.036, 16.038], [2.145, 2.738, 16.901], [1.475, 0.396, 12.234], [0.885, 6.461, 16.656]]}, "structure_after_r2SCAN": {"cell_angstrom": [10.5, 10.5, 30.0], "elements": "O O Si O O O O Si O O O Si O O O Si O Si Si O O O O O O O Si O Si Si O O O Si O O Si O Si O Si O O O O Si O O Si O Si O O O O Si O O Si O O Si Si O O Si Si O Si Si O O O O Hf O O O O O O O O O Hf Hf O Hf Hf O O Hf O Hf O O O Hf O Hf Hf O O O O O O Hf Hf O O O Hf Hf O O Hf O Hf O O Hf O O O Hf O O O O Hf Hf O Hf O O O Hf O O O O Hf Hf O O Te O Ce O O Te O Ce Ce O O O O O Te Te Ce O O O O O", "tags": "100010011000011001001011001001101010111110011001111100111000010011110011221211122212221211122112112121212221221112121211222212211112221121112121111111111111111111111111", "positions_angstrom": [[6.396, 9.17, 9.96], [10.329, 9.98, 5.532], [3.38, 1.358, 6.236], [6.757, 5.049, 8.429], [0.83, 9.672, 10.008], [6.169, 8.656, 5.732], [4.841, 9.188, 7.915], [3.586, 8.446, 11.921], [5.448, 5.783, 10.592], [3.032, 5.545, 5.307], [8.821, 7.913, 5.608], [7.364, 7.682, 6.276], [7.902, 3.769, 6.46], [8.474, 7.542, 10.271], [4.66, 0.698, 9.862], [0.332, 0.782, 6.351], [10.494, 8.426, 7.641], [4.86, 1.958, 8.786], [10.331, 9.633, 8.73], [9.469, 2.91, 8.457], [5.922, 7.662, 17.64], [4.723, 3.605, 9.057], [4.786, 7.484, 12.435], [6.441, 1.784, 8.451], [10.488, 4.592, 6.752], [1.016, 7.548, 5.342], [0.856, 3.508, 10.486], [3.54, 8.05, 5.97], [9.413, 3.357, 6.896], [5.789, 6.251, 12.104], [9.008, 5.667, 18.854], [0.295, 0.471, 7.954], [9.134, 5.988, 14.747], [10.304, 8.426, 6.01], [3.611, 9.817, 12.808], [1.853, 0.997, 5.915], [2.652, 0.554, 13.223], [7.399, 6.644, 12.411], [5.383, 4.889, 17.504], [4.188, 1.004, 16.667], [0.733, 0.595, 10.814], [9.912, 2.078, 6.028], [6.963, 6.157, 5.972], [6.9, 3.632, 10.618], [0.961, 4.564, 9.26], [3.625, 4.202, 6.074], [1.872, 6.428, 7.473], [3.295, 2.018, 12.893], [7.717, 8.556, 9.272], [3.824, 8.787, 10.358], [5.928, 4.504, 9.693], [2.038, 4.134, 11.503], [3.558, 1.579, 7.842], [3.666, 2.724, 5.384], [2.121, 7.3, 19.187], [4.897, 9.628, 9.482], [9.659, 0.792, 11.066], [4.324, 0.111, 5.768], [2.386, 6.914, 5.989], [5.187, 4.408, 6.441], [7.48, 7.823, 7.875], [8.786, 7.355, 11.844], [4.714, 9.126, 6.313], [2.556, 3.998, 7.297], [7.16, 2.003, 16.806], [8.538, 2.501, 16.148], [5.795, 8.206, 16.031], [9.356, 3.402, 17.252], [6.7, 4.818, 6.818], [1.29, 4.928, 7.709], [9.456, 1.308, 15.563], [8.743, 9.81, 9.051], [6.002, 6.005, 24.646], [0.752, 8.759, 22.885], [7.156, 5.4, 14.552], [0.744, 6.031, 22.694], [0.869, 4.746, 18.736], [10.135, 6.378, 12.042], [0.947, 3.158, 13.991], [4.256, 8.761, 22.873], [4.255, 0.786, 22.688], [6.003, 0.755, 24.641], [4.609, 7.192, 19.95], [2.5, 6.006, 24.64], [9.505, 9.879, 23.183], [7.75, 2.042, 24.278], [9.966, 8.554, 18.756], [7.751, 7.291, 24.275], [0.776, 0.635, 20.436], [2.751, 5.044, 20.83], [6.464, 5.042, 18.747], [4.252, 2.044, 24.272], [4.251, 3.509, 22.883], [4.101, 0.549, 20.308], [6.028, 9.982, 21.006], [9.502, 8.444, 24.71], [8.385, 3.535, 14.861], [7.832, 0.615, 20.356], [6.0, 8.446, 24.697], [3.744, 7.72, 17.889], [4.252, 7.296, 24.267], [2.125, 7.71, 12.062], [6.0, 3.196, 24.707], [4.46, 9.581, 18.755], [0.748, 3.507, 22.882], [9.499, 6.002, 24.646], [7.758, 8.756, 22.885], [9.698, 3.669, 19.29], [9.497, 4.626, 23.175], [9.499, 3.194, 24.703], [9.342, 4.649, 21.059], [4.097, 2.574, 20.439], [7.72, 5.723, 20.502], [2.499, 4.627, 23.175], [1.07, 9.944, 17.177], [2.505, 8.445, 24.696], [5.89, 3.243, 19.703], [9.505, 0.753, 24.654], [2.272, 0.998, 16.641], [2.442, 10.081, 21.044], [2.5, 3.195, 24.702], [2.505, 9.878, 23.171], [7.758, 0.78, 22.697], [4.253, 6.031, 22.69], [9.518, 10.283, 21.061], [0.75, 2.042, 24.274], [2.506, 0.754, 24.639], [4.761, 3.44, 18.014], [6.118, 4.608, 21.133], [4.012, 5.768, 17.598], [5.938, 0.577, 17.312], [6.002, 4.627, 23.177], [7.748, 3.502, 22.883], [0.749, 7.293, 24.274], [9.795, 0.793, 18.782], [0.653, 2.575, 20.213], [7.749, 6.03, 22.693], [0.206, 6.704, 18.522], [6.131, 4.774, 16.116], [1.414, 5.746, 13.986], [0.748, 0.784, 22.693], [7.623, 7.623, 20.415], [6.009, 9.878, 23.172], [6.234, 8.538, 19.486], [1.374, 1.954, 10.183], [9.359, 8.605, 12.679], [0.653, 7.44, 13.291], [5.694, 5.08, 13.209], [9.463, 1.848, 13.152], [6.536, 7.212, 15.053], [9.962, 3.363, 11.288], [9.706, 9.9, 17.459], [7.759, 1.839, 12.405], [0.069, 4.802, 15.55], [8.135, 2.082, 9.924], [2.461, 1.097, 18.998], [5.874, 1.256, 19.313], [7.443, 9.947, 18.686], [6.432, 9.675, 16.028], [2.169, 0.509, 14.742], [3.033, 6.884, 20.977], [2.572, 3.798, 13.253], [2.562, 3.438, 18.939], [7.935, 2.592, 19.929], [4.142, 8.246, 16.034], [1.868, 2.901, 16.936], [1.279, 0.408, 12.339], [0.562, 6.626, 16.679]]}, "run_times": ["melt and quench of 2 cells with the learned potential PET-MAD, 64 runs (168 atoms): 3,313 to 7,117 s each on 4 vCPUs (AMD EPYC).", "r²SCAN relaxation, 127 runs (168 atoms): 425 to 18,325 s each on 16 vCPUs (AMD EPYC, Intel Xeon).", "HSE06 single point, 4 runs (168 atoms): 764 to 3,109 s each on 16 vCPUs (AMD EPYC, Intel Xeon)."]}